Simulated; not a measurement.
{"property": "XPS core-level shifts at a defect", "host": "monoclinic HfO₂", "formula": "HfO2", "space_group": "P2_1/c", "defect": "Nb on a site of Hf next to Si on a site of Hf", "symbol": "Nb_Hf–Si_Hf(+1)", "charge": 1, "series": ["Core-level shifts of Si in monoclinic HfO₂", "Core-level shifts of Nb in monoclinic HfO₂", "Core-level shifts of the host's atoms around a guest on a site of Hf next to Si on a site of Hf in monoclinic HfO₂"], "method": "Every value is calculated by DFT, and not measured, in the plane-wave PAW program VASP 6.6.1. The cell has 144 sites, on a lattice from r²SCAN in our DFT code, with one mean-value k-point, a cutoff of 410 eV and the PAW files Hf_sv_GW, Nb_sv, O and Si_GW. The start is the lowest state of this charge in an earlier search of many sites, shapes and spins, in r²SCAN and HSE06. Its relaxation is in the meta-GGA r²SCAN, as a closed shell. That state's bonds, charges and core levels are used to choose at most three atoms, within 5.5 Å of the defect. On that structure, r²SCAN, the screened hybrid HSE06 and the GGA PBEsol give each one's binding energy as the difference of two total energies (ΔSCF), without and with a whole core hole. Its electron leaves the cell, the valence electrons relax, and the atoms and the other core electrons are held. The hole has no spin, and there is no spin–orbit coupling. Such an energy holds a constant of the PAW file, so only its shift is given, from a reference in the same supercell. Our own code aligns each cell with the perfect one by its far atoms' core levels, and takes out the potential of a charged defect's images, as Kumagai and Oba's point charges (Phys. Rev. B 89, 195205) in the crystal's calculated static permittivity. Bader charges are from critic2, with the smooth valence density summed in the whole density's basins, so they can differ from all-electron ones. The warm-ups start from neutral atoms' density, which in a charged cell draws a harmless warning from VASP's mixer (BRMIX).", "definitions": "A positive shift is to a higher binding energy. It's that between two peaks of one sample, with one Fermi level, in the limit of few defects. A defect that moves the Fermi level also moves all the peaks together, which isn't counted. A charged defect's own potential is counted, with no screening by free carriers or by a nearby defect of the other sign. The initial-state part is from the Kohn–Sham core level in the ground state, and the screening part is the rest, which is negative where the electrons screen the hole better than at the reference. The final state is the one that an SCF with a closed shell reached, and there are no satellites, widths or intensities. Few atoms lie beside a dilute defect, so a shift doesn't show that its peak could be seen. A small v is a vacancy.", "lab_check": "This method missed its lab check, whose mark was a mean miss of 25%. On 36 shifts of a host's atom with one or two known bonds changed, r²SCAN's mean miss was 0.63 eV, or 56% of the measured shifts' mean size (59% in HSE06 and 52% in PBEsol). Of the 34 that were measured at 0.3 eV or more, it gave 33 the right sign and 1 almost no shift, but it gave the smaller shift of Si–H in silicon the wrong sign. All are lines of O, C, Si, Ge or As, so no metal's line was checked, and none was measured at a lone defect in a bulk crystal. They are of the same bond at a surface, at an interface or in a film, where its strain, screening and charge differ. Our shift was too large in 13 of the 14 where our defect was charged (mostly O–H), and too small in 15 of the 22 where it was neutral. On 6 shifts between two forms of a guest, mostly in heavily doped or implanted samples, r²SCAN's mean miss was 2.55 eV (89%), with every sign right. Most of that miss is from two shifts in SiO₂ between forms of opposite charge, which it made about 2.5 times too large.", "known_error": "In our tests in r²SCAN, a cell about twice as large moved 35 shifts at 16 charged defects by a mean 0.02 eV (1.5% of their mean size) and at most 0.08, and 12 shifts at 6 neutral ones by a mean 0.04 eV (6%) and at most 0.15, at a deep defect in silicon. A cutoff of 600 eV with harder PAW files for the light elements moved 20 shifts by a mean 0.01 eV (0.7%). Like atoms' core levels in the perfect cells differ by up to 0.04 eV, and mostly by under 0.01, so a shift of under 0.1 eV means little. Searching 61 defects again, with three times the random moves, found a lower state at 7 of their 183 stable charges (4%).", "notes": ["In our tests on a few gas molecules, the frozen core of this PAW file for Si made Si 2p shifts about 10% larger than all-electron ΔSCF's in PySCF with bonds to F or Cl, and about 20% with bonds to O."], "lines": [{"line": "Si 2p", "atom": "Si1", "which": "the defect's own Si", "neighbours_in_r²SCAN": "4 O at 1.64 to 1.72 Å", "Bader_charge_in_r²SCAN_e": 3.16, "against": "the line of Si_Hf(0) in the same crystal", "shift_eV": {"r²SCAN": 0.13, "HSE06": 0.12, "PBEsol": 0.13}, "agreement_between_methods": "The three methods agree on the sign. They span 0.01 eV, or 8% of their mean size.", "parts_in_r²SCAN_eV": {"initial_state": 0.11, "screening": 0.02}, "alignment_and_images_included_in_r²SCAN_eV": 0.17, "reference_sites_in_r²SCAN": [{"neighbours": "4 O at 1.64 to 1.73 Å", "Bader_charge_e": 3.15}]}, {"line": "Nb 3d", "atom": "Nb2", "which": "the defect's own Nb", "neighbours_in_r²SCAN": "7 O at 1.94 to 2.25 Å", "Bader_charge_in_r²SCAN_e": 2.84, "against": "the line of Nb_Hf(+1) in the same crystal", "shift_eV": {"r²SCAN": -0.35, "HSE06": -0.38, "PBEsol": -0.32}, "agreement_between_methods": "The three methods agree on the sign. They span 0.06 eV, or 17% of their mean size.", "parts_in_r²SCAN_eV": {"initial_state": -0.38, "screening": 0.03}, "alignment_and_images_included_in_r²SCAN_eV": -0.08, "reference_sites_in_r²SCAN": [{"neighbours": "7 O at 1.93 to 2.24 Å", "Bader_charge_e": 2.83}]}, {"line": "O 1s", "atom": "O5", "which": "the O whose bonds the defect changes most, or one of several such, which is on or near a site of its own, 1.7 Å from the nearest part of the defect", "neighbours_in_r²SCAN": "1 Si at 1.70 Å and 3 Hf at 2.38 to 2.79 Å", "Bader_charge_in_r²SCAN_e": -1.51, "against": "the line of O on the same kind of site in the perfect crystal", "shift_eV": {"r²SCAN": 0.58, "HSE06": 0.53, "PBEsol": 0.5}, "shift_from_the_mean_line_of_all_its_sites_eV": {"r²SCAN": 0.82, "HSE06": 0.79, "PBEsol": 0.74}, "agreement_between_methods": "The three methods agree on the sign. They span 0.08 eV, or 15% of their mean size.", "parts_in_r²SCAN_eV": {"initial_state": 0.45, "screening": 0.13}, "alignment_and_images_included_in_r²SCAN_eV": 0.11, "reference_sites_in_r²SCAN": [{"is_this_atom's": true, "share": 0.5, "neighbours": "4 Hf at 2.14 to 2.25 Å", "Bader_charge_e": -1.35, "shift_from_the_mean_eV": 0.24}, {"share": 0.5, "neighbours": "3 Hf at 2.04 to 2.14 Å", "Bader_charge_e": -1.29, "shift_from_the_mean_eV": -0.24}]}], "structure_in_r²SCAN": {"shape": "One Si lies 0.52 Å from a 7-fold site of Hf, with 4 O at 1.64 to 1.72 Å. One Nb lies on a 7-fold site of Hf, with 7 O at 1.94 to 2.25 Å. Those two atoms are 3.82 Å apart.", "largest_force_eV_per_Å": 0.02, "triplet_above_the_closed_shell_at_this_structure_and_k_point_eV": 3.85, "nearest_and_most_shifted_atoms": {"columns": "atom, x, y and z (Å from the defect's middle), Bader charge (e), and initial-state shift (eV; Hf 4f, Nb 3d, O 1s and Si 2p) from its own site in the perfect crystal, or for one of the defect's own atoms from its reference", "rows": ["Si1 1.365 -1.324 0.180 +3.16 +0.11", "Nb2 -1.365 1.325 -0.179 +2.84 -0.38", "O3 2.629 -2.327 0.473 -1.47 +0.74", "O4 1.957 0.046 -0.548 -1.49 +0.73", "O5 0.343 -2.230 -0.833 -1.51 +0.45", "O6 1.417 -0.727 1.795 -1.46 +0.83", "O7 -0.960 0.038 1.214 -1.23 +0.10", "O8 -2.508 2.792 0.513 -1.25 +0.52", "O9 -3.051 0.311 -0.462 -1.24 +0.48", "O10 -0.503 0.090 -1.552 -1.26 -0.20", "O11 0.157 2.474 -1.127 -1.31 +0.31", "O12 -2.188 2.097 -2.032 -1.26 +0.10", "O13 -0.211 2.409 1.414 -1.32 +0.30", "O14 -0.358 -2.895 1.559 -1.30 -0.34", "Hf15 3.325 -1.699 2.430 +2.65 +0.49", "Hf16 -3.843 0.949 -2.380 +2.65 +0.09", "Hf17 0.384 0.878 2.771 +2.67 +0.43"]}, "references": {"Nb_Hf(+1)": "One Nb lies on a 7-fold site of Hf, with 7 O at 1.93 to 2.24 Å.", "Si_Hf(0)": "One Si lies 0.52 Å from a 7-fold site of Hf, with 4 O at 1.64 to 1.73 Å."}, "primitive_cell_Å": ["5.1136 0.0000 -0.0068", "0.0000 5.1816 0.0000", "-0.8647 0.0000 5.2237"], "supercell_matrix": [[-1, 2, -1], [1, 2, 1], [2, -1, -1]], "nearest_image_Å": 12.4}, "run_times": ["r²SCAN relaxation in VASP, with core levels and a triplet's single point, 3 runs (144 atoms): 533 to 909 s each on 16 vCPUs (AMD EPYC, Intel Xeon).", "r²SCAN relaxation of the perfect cell in VASP, with core levels and Bader charges (144 atoms): 341 s on 16 vCPUs (AMD EPYC).", "r²SCAN single point in VASP, and its Bader charges in critic2, 4 runs (144 atoms): 196 to 352 s each on 16 vCPUs (AMD EPYC, Intel Xeon).", "r²SCAN single points without a core hole and with each, in VASP, from a semilocal warm-up, 4 runs (144 atoms): 379 to 1,479 s each on 16 vCPUs (AMD EPYC, Intel Xeon).", "HSE06 single point without a core hole, in VASP, from a semilocal warm-up, 4 runs (144 atoms): 1,096 to 2,164 s each on 16 vCPUs (AMD EPYC, Intel Xeon).", "HSE06 single point with a core hole, in VASP, from a semilocal warm-up, 7 runs (144 atoms): 1,254 to 2,185 s each on 16 vCPUs (AMD EPYC, Intel Xeon).", "PBEsol single points without a core hole and with each, in VASP, from a semilocal warm-up, 4 runs (144 atoms): 199 to 747 s each on 16 vCPUs (AMD EPYC, Intel Xeon).", "PBEsol single point without a core hole, in VASP, from a semilocal warm-up (144 atoms): 222 s on 16 vCPUs (AMD EPYC)."]}